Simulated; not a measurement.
{"formula": "MgHfNi2Bi2", "space_group": "I-42d", "property": "Seebeck coefficient against doping and temperature", "of": {"carriers": "electrons"}, "method": {"name": "Boltzmann equation at a constant relaxation time, on r²SCAN's bands with spin–orbit coupling", "program": "The DFT code and BoltzTraP2 26.3.1", "known_error": "In our tests on 18 doped crystals with gaps under 1 eV in r²SCAN, it missed 76 measured coefficients by 24 μV/K in the median, and nine in ten by under 100."}, "notes": ["BoltzTraP2 interpolated the bands from 319 k-points that symmetry leaves distinct, and misses further points near the edges by about 2 meV.", "In an intermetallic compound of a transition metal, HSE06 can make the gap far too wide.", "The undoped values hang on the gap, and the coefficient above all on the assumption that electrons and holes have the same relaxation time.", "Each mass is that of one parabolic band with as many electrons and the same conductivity or Seebeck coefficient. Those are of the electrons alone, and count the undoped crystal's own among them.", "The values without an axis are for grains of all orientations side by side.", "While one sign of carrier conducts, the coefficient depends on how the relaxation time changes with energy, and not on its length. The second set of values has scattering in proportion to the density of states, which in doped crystals missed measurements by more, nearly always falling short, and sometimes had the wrong sign.", "Doping only moves the Fermi level in the static crystal's bands, which is crude at 10²¹ per cm³. Phonon drag and polarons are left out, and whether the crystal can be so doped or so heated isn't calculated.", "The remaining notes are on the crystal's structure and ground state.", "The ground state's two gaps alone don't show whether spin–orbit coupling has inverted the bands.", "Without spin–orbit coupling, the gap in r²SCAN of a compound of Pb, Bi or Po can be far wider than the real one, as it is in PbTe and Bi₂Te₃."], "caution": "Some of these results are doubtful; see the notes after them.", "structure": {"cell": {"a": 6.198, "c": 12.408}, "sites": [["Mg", "4a", 0, 0, 0], ["Hf", "4b", 0, 0, 0.5], ["Ni", "8d", 0.2671, 0.25, 0.125], ["Bi", "8c", 0, 0, 0.2448]], "relaxed_in": "r²SCAN", "starting_structure": "a calculated one from the Open Quantum Materials Database"}, "values": {"net_doping_per_cm3": [1e+18, 1e+19, 1e+20, 1e+21], "seebeck_coefficient_microvolt_per_K": {"300 K": [-350, -407, -224, -78], "600 K": [18, -121, -297, -135], "900 K": [19, -10, -213, -170]}, "seebeck_coefficient_with_scattering_by_density_of_states_microvolt_per_K": {"300 K": [294, -277, -157, -39], "600 K": [180, 188, -88, -93], "900 K": [126, 128, 97, -113]}, "seebeck_coefficient_by_axis_microvolt_per_K": {"a": {"300 K": [-425, -396, -212, -77], "600 K": [-19, -162, -297, -138], "900 K": [-7, -37, -232, -175]}, "c": {"300 K": [-142, -452, -264, -80], "600 K": [83, -36, -299, -128], "900 K": [70, 47, -164, -155]}}, "conductivity_over_relaxation_time_1e18_per_ohm_m_s": {"300 K": [0.053, 0.37, 3.6, 32], "600 K": [0.93, 0.92, 3.4, 30], "900 K": [3.3, 3.2, 4.2, 27]}, "conductivity_over_relaxation_time_by_axis_1e18_per_ohm_m_s": {"a": {"300 K": [0.059, 0.45, 4.3, 34], "600 K": [0.9, 0.93, 3.7, 32], "900 K": [3.3, 3.3, 4.5, 31]}, "c": {"300 K": [0.042, 0.21, 2.4, 28], "600 K": [1.0, 0.89, 2.6, 24], "900 K": [3.3, 3.2, 3.5, 21]}}, "undoped_seebeck_coefficient_microvolt_per_K": {"300 K": 108, "600 K": 33, "900 K": 22}, "undoped_seebeck_coefficient_with_scattering_by_density_of_states_microvolt_per_K": {"300 K": 351, "600 K": 178, "900 K": 125}, "undoped_seebeck_coefficient_by_axis_microvolt_per_K": {"a": {"300 K": -8, "600 K": -2, "900 K": -3}, "c": {"300 K": 264, "600 K": 94, "900 K": 73}}, "undoped_conductivity_over_relaxation_time_1e18_per_ohm_m_s": {"300 K": 0.048, "600 K": 0.94, "900 K": 3.3}, "undoped_conductivity_over_relaxation_time_by_axis_1e18_per_ohm_m_s": {"a": {"300 K": 0.041, "600 K": 0.9, "900 K": 3.3}, "c": {"300 K": 0.062, "600 K": 1.0, "900 K": 3.3}}, "undoped_carriers_of_each_sign_per_cm3": {"300 K": 3.8e+17, "600 K": 9.2e+18, "900 K": 3.9e+19}, "fermi_level_above_the_conduction_band_bottom_eV": {"300 K": [-0.11, -0.05, 0.02, 0.13], "600 K": [-0.17, -0.15, -0.05, 0.11], "900 K": [-0.2, -0.19, -0.12, 0.08]}, "conductivity_mass_in_electron_masses": {"300 K": [0.76, 0.76, 0.77, 0.87], "600 K": [0.85, 0.85, 0.86, 0.95], "900 K": [0.95, 0.95, 0.96, 1.0]}, "seebeck_mass_in_electron_masses": {"300 K": [2.4, 2.5, 2.5, 2.7], "600 K": [2.6, 2.6, 2.6, 2.6], "900 K": [2.5, 2.5, 2.5, 2.5]}, "highest_power_factor_over_relaxation_time_1e10_W_per_m_K2_s": {"300 K": 23, "600 K": 55, "900 K": 79}, "doping_at_that_power_factor_per_cm3": {"300 K": 4e+20, "600 K": 8e+20, "900 K": 1e+21}, "seebeck_coefficient_at_that_power_factor_microvolt_per_K": {"300 K": -128, "600 K": -154, "900 K": -170}, "gap_of_these_bands_eV": 0.21}, "ground_state": {"method": "r²SCAN", "program": "dft", "energy_above_hull_meV_per_atom": 0, "magnetic_order": "none"}, "notes_on_the_results": {"notes": ["The undoped crystal's own electrons and holes change the coefficient by 10 μV/K or more up to 10¹⁸ per cm³ at 300 K, up to 10²⁰ at 600 K and up to 10²⁰ at 900 K, and the second set's often at heavier doping and lower temperature too. Those values, of which some even have their sign reversed, hang on the gap, and on giving electrons and holes the same relaxation time. HSE06 gives these bands a gap of 0.26 eV.", "The bands have a gap of 0.21 eV, against a gap of 0.19 eV without spin–orbit coupling.", "Within 0.3 eV of their bottom, the conduction bands have minima at a point near k = (0, 0, 0.69) (one valley, in one spin–orbit branch), at a point near k = (0, 0, 0.72) (2 valleys, in one spin–orbit branch), at a point near k = (0.07, 0, 0.99) (4 valleys, in one spin–orbit branch, 0.21 eV higher) and at the zone-boundary point k = (0, 0, 1) (one valley, 0.24 eV higher). Here k is in the reciprocal axes of the conventional cell. Valleys with a barrier of under 15 meV between them count as one. Where the coupling parts the spins, a valley that is named for a point may lie beside it.", "The highest power factor is sought among the dopings of 10¹⁷ to 10²¹ per cm³ that give the coefficient the carriers' own sign, and leave the Fermi level within 0.5 eV of the gap. At 900 K it is still rising at one of those limits."]}, "run_times": {"this_property": ["r²SCAN+SOC single point with band energies, 4 runs (12 atoms, 75 k-points): from 29 s (bands at 22 k-points) to 4.5 min (bands at 181 k-points) on 16 vCPUs (Intel Xeon), summing to 7.3 min.", "BoltzTraP2, band interpolation and Boltzmann transport (12 atoms, 20 bands, 319 irreducible k-points): 15 s on 4 vCPUs (AMD EPYC).", "BoltzTraP2, band interpolation and search for valleys (12 atoms, 20 bands, 319 irreducible k-points): 11 s on 4 vCPUs (AMD EPYC).", "Together these used 2.0 vCPU-hours."]}}